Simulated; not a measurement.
{"formula": "Cs2SiF6", "space_group": "Fm-3m", "property": "Bader charges", "method": {"name": "r²SCAN, with Bader's analysis of the density", "program": "our DFT code", "known_error": "In our tests on over 100 crystals, our DFT code's and VASP's mean charges of an element differed by 0.01 e in the median, and by about 0.3 e at most, in perchlorates, where our DFT code's match a calculation with all the electrons."}, "notes": ["A Bader charge is not an oxidation state: in a salt it's usually smaller, and in an alloy it also counts how the atoms share the space.", "Our own script averages the atoms' charges, and gives any maximum of the density on a bond between two like atoms of a non-metal or metalloid to those atoms.", "The remaining notes are on the crystal's structure and ground state.", "The gap of a halide in r²SCAN is typically 25 to 35% too narrow, by our tests."], "caution": "The crystal's structure or ground state is in some doubt; see the notes after the results.", "values": {"mean_charges_e": {"Cs": 0.94, "Si": 3.41, "F": -0.88}, "mean_basin_volumes_Å3": {"Cs": 35.0, "Si": 2.3, "F": 15.1}}, "structure": {"cell": {"a": 8.885}, "sites": [["Cs", "8c", 0.25, 0.25, 0.25], ["Si", "4a", 0, 0, 0], ["F", "24e", 0.1913, 0, 0]], "relaxed_in": "r²SCAN", "starting_structure": "a measured one from the Crystallography Open Database"}, "ground_state": {"method": "r²SCAN", "program": "our DFT code", "energy_above_hull_meV_per_atom": 0, "magnetic_order": "none"}, "notes_on_the_results": {"notes": ["The basins leave out 7% of the cell, where the density is under 0.001 electrons per bohr³.", "The remaining notes are on the crystal's structure and ground state.", "Only estimates put some other structures of this formula higher, so one may still be lower. They rest partly on a stored DFT result in VASP's r²SCAN, shifted by a fit to the scale of our DFT code's r²SCAN, and partly on a structure that a learned potential relaxed, and DFT didn't."]}, "run_times": {"this_property": ["Our DFT code, r²SCAN single point with Bader charges (9 atoms, 6×6×6 k-mesh): 6 s on 4 vCPUs (AMD EPYC)."]}}